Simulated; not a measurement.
{"formula": "Zr5Rh", "space_group": "P4/mmm", "property": "optical response and colour of a metal", "method": {"name": "r²SCAN", "program": "dft", "known_error": "In our tests on 21 metals, its reflectance near 633 nm missed the measured one by 4 percentage points in the median, but by 19 to 28 in copper, TiN and AuAl₂, and in an earlier test by 38 in VN."}, "notes": ["The spectrum is that of independent particles, without local fields or spin–orbit coupling. The free electrons' damping isn't calculated, but taken as 0.1 eV. The transitions between bands are smeared by 0.1 eV, and their lifetimes, which would smooth peaks and dips, are left out.", "A reflectance is a flat surface's at normal incidence, and the colour is that of its mirror reflection in daylight. They and ε are means over polarisations. The film is free-standing and has that mean ε, and the sunlight is AM1.5G. The sphere is far smaller than the wavelength, and a value for a range is a mean over photon energy.", "The lowest plasmon is taken as the first energy at which ε₁ rises through zero with an ε₂ under 2, or under 5 if that zero is sharp. The strongest peak of energy loss can lie far higher. Over 8 eV ε₁ often grazes zero, so the plasmon can be many eV wide, and another zero could have counted. Its energy hasn't been tested against measurement."], "structure": {"cell": {"a": 3.293, "c": 11.802}, "sites": [["Zr", "1a", 0, 0, 0], ["Zr", "2g", 0, 0, 0.3625], ["Zr", "2h", 0.5, 0.5, 0.1854], ["Rh", "1d", 0.5, 0.5, 0.5]], "relaxed_in": "r²SCAN", "starting_structure": "a calculated one from the Alexandria database"}, "values": {"unscreened_plasma_energy_of_free_electrons_eV": 4.34, "least_unscreened_plasma_energy_over_polarisations_eV": 2.98, "polarisation_of_plasmon_and_onset": "across c", "lowest_plasmon_eV": 16.57, "interband_onset_eV": null, "reflectance_percent": {"450 nm": 53, "550 nm": 60, "633 nm": 59, "650 nm": 59}, "permittivity_at_633_nm": {"ε1": -3.4, "ε2": 23}, "interband_ε2": {"0.5 eV": 111, "0.75 eV": 78, "1 eV": 43, "1.25 eV": 29, "1.5 eV": 24, "2 eV": 22, "3 eV": 14, "5 eV": 9.0}, "plasmonic_quality_−ε1/ε2_at_633_nm": 0.15, "colour_CIELAB": {"L*": 81, "a*": -1, "b*": 6, "C*": 6}, "sunlight_absorbed_by_an_opaque_piece_percent": 36, "daylight_through_a_10_nm_film_percent": 22, "width_of_hyperbolic_range_eV": 0.0, "absorption_of_a_small_sphere_in_water_um2_per_um3": {"400 to 700 nm": 15, "700 to 1350 nm": 4.8}, "mean_interband_ε2_from_800_to_2500_nm": 53}, "ground_state": {"method": "r²SCAN", "program": "dft", "energy_above_hull_meV_per_atom": 31, "magnetic_order": "none"}, "notes_on_the_results": {"notes": ["The free electrons' plasma energy is 4.34 eV (4.9 across c and 3.0 along c). The plasmon is given for light polarised across c, where the crystal conducts best. With the transitions between bands, the lowest plasmon lies at 16.57 eV, where that polarisation's ε₁ rises through zero and ε₂, with the free electrons' part, is 0.66.", "For light polarised across c, the ε₂ of the transitions between bands is already over 1 at 0.3 eV, the lowest energy that is looked at, so no onset is given. A clear window, in which it stays under 1 just above the plasmon, is looked for only where the plasmon lies under 5 eV.", "At 633 nm, by axis, ε is −7.1 + 22i across c and 4.0 + 24i along c. Depending on the polarisation, it reflects 62% across c and 54% along c, a contrast of 8 points.", "The absorption of a small sphere of it in water has no strong, clear peak between 0.5 and 5 eV, but rises to 59 μm² per μm³ by 5 eV. The sphere's plasmon needs ε₁ near −3.5 and a small ε₂.", "From 1.71 eV to 2.10 eV, ε₁ is negative for one polarisation and positive for another, and that is the widest of several such stretches. But to count as hyperbolic it has to be larger in size than ε₂ in both, and no such range is 0.05 eV wide. Within that stretch it comes nearest at 1.88 eV, where ε is −7.1 + 23i across c and 4.7 + 21i along c."]}, "run_times": {"this_property": ["r²SCAN single point with independent-particle optics (6 atoms, 484 k-points, 242-point k-mesh for the optics, 108 bands, k·p interpolation between the k-points): 53 s on 4 vCPUs (AMD EPYC)."]}}